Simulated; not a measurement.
{"formula": "Nb2MoTe6", "space_group": "C2/m", "property": "relaxed structure and formation energy", "method": {"name": "r²SCAN+rVV10", "program": "dft", "known_error": "On layered crystals in our tests, it missed measured formation enthalpies by 0.08 eV per atom and volumes by 1.9% on average. Its competing phases and elements may have used any of our builds. Put on one zero, their energies agreed within 0.13 meV per atom in nine of ten, but about one magnetic run in fifty ended in another state."}, "notes": ["A learned potential took the relaxation's first steps, and DFT finished it. No distortion of lower symmetry was looked for, except any that an order of spins or orbitals brings, so the crystal may be unstable against one.", "The values with spin–orbit coupling rest on a further run, with no atom moved. All the others leave it out.", "The hull is built from a list of measured and predicted phases of these elements, in the same method. Most of those were relaxed by a learned potential and then loosely by DFT, which in a few left the potential's cell as it was.", "In our tests the cohesive energies of 22 transition metals missed by 0.4 eV per atom on average, and a compound carries its elements' errors in proportion.", "A label such as Te1 counts that element's sites, in the structure's order.", "The formation energy is relative to bcc Nb, bcc Mo and trigonal Te.", "Our list of phases has no other structure of this formula, so none was compared."], "caution": "Some of these results are doubtful; see the notes after them.", "values": {"formation_energy_eV_per_atom": -0.434, "energy_above_hull_meV_per_atom": 33, "cohesive_energy_eV_per_atom": 4.28, "band_gap_eV": 0.0, "states_at_fermi_level_per_eV_per_atom": 0.3, "unenhanced_sommerfeld_coefficient_mJ_per_K2_per_mol_of_atoms": 0.7, "density_g_per_cm3": 7.18, "volume_Å3_per_atom": 26.92, "magnetic_order": "none", "formation_energy_with_spin_orbit_eV_per_atom": -0.43, "band_gap_with_spin_orbit_eV": 0.0, "states_at_fermi_level_with_spin_orbit_per_eV_per_atom": 0.29, "dimensions_of_bonding": 2, "is_polar": false, "nearest_neighbours_Å": {"Nb–Te": 2.65, "Mo–Te": 2.8}, "neighbours": {"Nb": "6 Te at 2.65 to 2.94 Å and 2 Mo at 3.24 Å [NbTe₆ octahedron, uneven bonds, angles 76 to 111°]", "Mo": "6 Te (4 at 2.80 and 2 at 2.83 Å) and 4 Nb at 3.24 Å [MoTe₆ octahedron, angles 76 to 104°]", "Te1": "2 Nb at 2.73 Å and 1 Mo at 2.83 Å", "Te2": "3 Nb (2 at 2.84 and 1 at 2.94 Å)", "Te3": "1 Nb at 2.65 Å and 2 Mo at 2.80 Å"}, "shortest_distances_of_other_pairs_Å": {"Nb–Nb": 3.64, "Mo–Mo": 3.64}, "lowest_mixture_of_other_formulas": [{"formula": "NbTe2", "space_group": "C2/m", "share_of_atoms": 0.667, "formation_energy_eV_per_atom": -0.547, "structure_is_from": "the Materials Project"}, {"formula": "MoTe2", "space_group": "P6_3/mmc", "share_of_atoms": 0.333, "formation_energy_eV_per_atom": -0.306, "structure_is_from": "the Materials Project"}], "energy_above_that_mixture_meV_per_atom": 33}, "structure": {"cell": {"a": 17.654, "b": 3.636, "c": 8.128, "beta": 111.76}, "sites": [["Nb", "4i", 0.3572, 0, 0.7248], ["Mo", "2a", 0, 0, 0], ["Te", "4i", 0.167, 0, 0.0491], ["Te", "4i", 0.1779, 0, 0.5618], ["Te", "4i", 0.489, 0, 0.252]], "relaxed_in": "r²SCAN+rVV10", "before_relaxation": {"source": "a calculated one from the Alexandria database", "space_group": "C2/m", "cell": {"a": 18.107, "b": 3.644, "c": 8.304, "beta": 113.22}, "sites": [["Nb", "4i", 0.3572, 0, 0.7283], ["Mo", "2a", 0, 0, 0], ["Te", "4i", 0.1648, 0, 0.0469], ["Te", "4i", 0.1804, 0, 0.5569], ["Te", "4i", 0.4918, 0, 0.2504]]}}, "notes_on_the_results": {"notes": ["The states at the Fermi level are averaged over about 0.1 eV. Its bands overlap so little that this average may be what gives it most of them, so they and the Sommerfeld coefficient are only rough.", "Through its 6 Te, Nb shares edges with 4 Nb and 2 Mo. Through its 6 Te, Mo shares edges with 4 Nb and 2 Mo.", "The strongest bonds, judged by their lengths, form layers, and the shortest contact between those is Te–Te at 3.78 Å.", "No lower state came from starting with parallel or opposed spins.", "It has no gap, as the valence and conduction bands overlap, by at least 0.17 eV.", "With spin–orbit coupling it has no gap, as the valence and conduction bands overlap by at least 0.12 eV. Without it there is none, as they overlap by at least 0.17 eV. The two overlaps come from different k-points, so a change in them needn't all be the coupling's."]}, "run_times": {"relaxation_and_ground_state": ["The learned potential PET-MAD, first guess at the structure, which DFT may not use (9 atoms): 13 s on 4 vCPUs (AMD EPYC).", "r²SCAN+rVV10 single point, 3 runs (9 atoms): from 14 s (160 k-points, light settings) to 20 s (40 k-points, spin-polarised) on 4 vCPUs (AMD EPYC), summing to 48 s.", "r²SCAN+rVV10 single point, 7 runs (spin-polarised, light settings): from 10 s (9 atoms, 160 k-points) to 30 s (18 atoms, 80 k-points) on 16 vCPUs (AMD EPYC), summing to 2.1 min.", "r²SCAN+rVV10 relaxation, 2 runs (9 atoms): 18 s (160 k-points, 8 steps) and 22 s (405 k-points, 6 steps) on 16 vCPUs (AMD EPYC).", "r²SCAN+rVV10 single point with band energies, 3 runs (9 atoms, 192 k-points): from 7 s (bands at 15 k-points) to 15 s (bands at 239 k-points) on 16 vCPUs (AMD EPYC), summing to 32 s.", "r²SCAN+rVV10 single point with density of states (9 atoms, 80 k-points, 640-point k-mesh for the density of states): 12 s on 16 vCPUs (AMD EPYC).", "r²SCAN+rVV10+SOC single point with density of states (9 atoms, 80 k-points, 640-point k-mesh for the density of states): 37 s on 16 vCPUs (AMD EPYC).", "r²SCAN+rVV10+SOC single point with band energies (9 atoms, 80 k-points, bands at 11 k-points): 14 s on 16 vCPUs (AMD EPYC).", "Together these used 74 vCPU-minutes."]}}